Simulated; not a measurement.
{"material": "amorphous Si₀.₅Sm₀.₅O₁.₂₇N₀.₃₂ on GaN", "family": "amorphous insulators on GaN and silicon carbide", "design": {"channel": "GaN", "host": "Sm", "guest": "Si", "share": 0.5, "nitrogen": 0.2}, "what": "one cell of amorphous Si₀.₅Sm₀.₅O₁.₂₇N₀.₃₂", "formula": "Sm21N13O54Si21", "method": "Quenched from the melt with the learned potential PET-MAD, which also gave the vibrations, and relaxed with its cell in r²SCAN (our DFT code). The gap with vibrations is from one snapshot, so its difference from the gap at rest is noisy. A gap is at Γ. It passes over one filled level for every 20 anions, and up to as many empty ones that are spread over fewer than ten atoms. The optical permittivity is from r²SCAN in VASP.", "check_against_measurements": {"summary": "Barriers for holes were compared with 18 photoemission values from three groups, mostly of simple oxides on GaN. A change of insulator within one group's values was 0.63 eV off, against 1.03 eV for predicting no change, but among the metal oxides alone it was hardly better than predicting no change. Barriers for electrons failed the same check (1.6 eV off, no better than no change), and oxynitrides, the interface's own dipole and the other properties are unchecked.", "properties": {"barrier for holes": {"bar": "missed, with an error in a change of 0.63 eV, where 0.5 was allowed and predicting no change gives 1.03", "least_change_taken_as_resolved": "0.65 eV"}}, "failed": {"barrier for electrons": "an error in a change of 1.63 eV, against a bar of 0.50 and 1.60 for predicting no change"}}, "known_limit": "Against 12 measured cases on GaN and SiC, ten of this method's conduction edges were within about 0.8 eV, as often high as low. MgO's was about 3 eV too low, and that of an oxide of Al and Ti 1.5 eV too high. So a change in the barrier for electrons between insulators was no better than predicting none. Where our DFT code holds a lanthanide's 4f shell in the core, it uses pslibrary's PAW files with an added f projector. That projector was set by agreement with VASP, so a repeat in VASP isn't wholly independent.", "caveats": ["The learned potential treated Sm as Y. DFT has Sm with its 4f shell in the core, so the edges leave out any 4f levels.", "By our own rule, a cell is partly crystallised if its cations' strongest Bragg peak is over half a perfect crystal's. Glassy ones have 0.15 to 0.4 of it, and some lie between.", "The hybrid's gaps of these glasses can miss those of real films by about 2 eV either way. Silica's is 9.9 eV against a measured 8.9 (Afanas'ev and Stesmans, 2000), and MgO's barriers on GaN are 2.3 eV for holes and 0.1 for electrons, against a measured 1.2 and 2.8 (Supardan and colleagues, 2019)."], "quench_ps": 13.8, "partly_crystallised": false, "density_g_cm3": 5.098, "optical_permittivity_zz": 3.455, "gap_ev": {"r2scan": 3.502, "hse06": 4.378, "dielectric_dependent_pbe0": 5.432, "dielectric_dependent_pbe0_with_vibrations": 5.479}, "cations": {"Si": {"anions_around": 4.0, "median_bond_angstrom": 1.661}, "Sm": {"anions_around": 6.524, "median_bond_angstrom": 2.406}}, "largest_force_left_ev_angstrom": 0.049, "structure_from_learned_potential": {"lattice_angstrom": [[11.456, 0.0, 0.0], [0.0, 11.456, 0.0], [0.0, 0.0, 11.456]], "sites_fractional": [["O", 0.1592, 0.5686, 0.6725], ["O", 0.358, 0.4907, 0.9318], ["O", 0.6028, 0.5817, 0.8717], ["O", 0.0771, 0.3698, 0.9204], ["N", 0.4568, 0.76, 0.3717], ["O", 0.999, 0.9764, 0.4181], ["Sm", 0.0916, 0.8746, 0.9255], ["Sm", 0.1031, 0.1116, 0.6203], ["Sm", 0.9355, 0.6467, 0.3605], ["O", 0.09, 0.7716, 0.7513], ["Si", 0.5699, 0.0684, 0.1509], ["O", 0.1252, 0.3657, 0.1517], ["N", 0.5373, 0.2074, 0.8166], ["Sm", 0.3151, 0.013, 0.1805], ["Sm", 0.3534, 0.1134, 0.852], ["O", 0.4047, 0.4838, 0.7239], ["Si", 0.4958, 0.8504, 0.2598], ["Sm", 0.0332, 0.6175, 0.0557], ["N", 0.8197, 0.1548, 0.893], ["O", 0.6229, 0.9332, 0.5574], ["Si", 0.5681, 0.2205, 0.6747], ["Si", 0.1198, 0.9045, 0.4211], ["Si", 0.3947, 0.8524, 0.8051], ["O", 0.1677, 0.0061, 0.0554], ["N", 0.2717, 0.2553, 0.9787], ["N", 0.4606, 0.1166, 0.0587], ["Si", 0.8619, 0.9365, 0.4091], ["O", 0.1074, 0.76, 0.4177], ["O", 0.6638, 0.7609, 0.9803], ["N", 0.7806, 0.9576, 0.7603], ["Si", 0.8968, 0.5061, 0.6331], ["O", 0.1169, 0.5876, 0.8896], ["O", 0.7154, 0.3854, 0.4392], ["O", 0.9173, 0.1335, 0.6682], ["Sm", 0.5308, 0.7598, 0.5587], ["O", 0.6575, 0.1667, 0.2088], ["Si", 0.3942, 0.5033, 0.0686], ["N", 0.8143, 0.3431, 0.0965], ["O", 0.4913, 0.6132, 0.0724], ["Si", 0.4041, 0.3676, 0.376], ["N", 0.3786, 0.3705, 0.5237], ["O", 0.2987, 0.203, 0.2021], ["O", 0.1698, 0.9363, 0.5506], ["Sm", 0.8913, 0.3384, 0.89], ["Si", 0.3782, 0.2431, 0.0871], ["Si", 0.692, 0.5116, 0.4989], ["Si", 0.1962, 0.4694, 0.2272], ["O", 0.0337, 0.1893, 0.033], ["O", 0.8384, 0.525, 0.9602], ["O", 0.4851, 0.2541, 0.3499], ["Sm", 0.2435, 0.7337, 0.2434], ["N", 0.4641, 0.3682, 0.0897], ["Si", 0.0746, 0.6331, 0.7657], ["Sm", 0.6414, 0.0461, 0.8768], ["O", 0.6753, 0.0036, 0.07], ["O", 0.6941, 0.759, 0.6784], ["O", 0.2642, 0.3917, 0.3298], ["O", 0.7561, 0.5282, 0.6252], ["O", 0.0469, 0.1109, 0.2364], ["O", 0.1269, 0.7668, 0.1007], ["O", 0.884, 0.5834, 0.1776], ["O", 0.0181, 0.017, 0.8193], ["Sm", 0.5204, 0.4072, 0.8676], ["Si", 0.471, 0.4478, 0.6077], ["O", 0.2565, 0.1664, 0.4805], ["O", 0.1, 0.5618, 0.2752], ["O", 0.9162, 0.7578, 0.9701], ["O", 0.4607, 0.1647, 0.5913], ["O", 0.7834, 0.0545, 0.3987], ["Sm", 0.2146, 0.7556, 0.6048], ["O", 0.0249, 0.2289, 0.4833], ["Si", 0.8035, 0.4894, 0.098], ["Sm", 0.1446, 0.2278, 0.3394], ["O", 0.7247, 0.6159, 0.4087], ["O", 0.9075, 0.3764, 0.6887], ["Sm", 0.6199, 0.349, 0.23], ["O", 0.4832, 0.4714, 0.3224], ["O", 0.9352, 0.9864, 0.0804], ["O", 0.2092, 0.9295, 0.3158], ["Sm", 0.2313, 0.4266, 0.802], ["Sm", 0.5794, 0.629, 0.2766], ["O", 0.6215, 0.8005, 0.208], ["N", 0.511, 0.9986, 0.27], ["Si", 0.7381, 0.889, 0.6367], ["N", 0.3842, 0.786, 0.6744], ["Sm", 0.5907, 0.0865, 0.4359], ["O", 0.4416, 0.7585, 0.9037], ["O", 0.8392, 0.8705, 0.5346], ["O", 0.2744, 0.9204, 0.8499], ["O", 0.8591, 0.8352, 0.3059], ["O", 0.678, 0.1739, 0.6005], ["Si", 0.8845, 0.0628, 0.7902], ["Si", 0.5462, 0.6825, 0.9577], ["Sm", 0.7793, 0.6862, 0.843], ["Si", 0.0514, 0.064, 0.1065], ["O", 0.5513, 0.5466, 0.5389], ["Si", 0.3311, 0.234, 0.5798], ["O", 0.6763, 0.5182, 0.153], ["Sm", 0.821, 0.1538, 0.0949], ["O", 0.4838, 0.9646, 0.8104], ["O", 0.3881, 0.836, 0.1625], ["O", 0.5764, 0.3655, 0.6615], ["Sm", 0.8479, 0.248, 0.5364], ["Si", 0.1358, 0.2913, 0.0233], ["O", 0.9364, 0.6002, 0.7365], ["N", 0.2851, 0.5523, 0.1516], ["Sm", 0.7918, 0.8399, 0.1115], ["N", 0.2558, 0.2308, 0.7074], ["O", 0.951, 0.5305, 0.508]]}, "structure_after_r2scan": {"lattice_angstrom": [[11.559, 0.034, 0.284], [0.034, 11.817, 0.026], [0.284, 0.026, 11.439]], "sites_fractional": [["O", 0.1706, 0.5927, 0.6335], ["O", 0.3554, 0.4822, 0.9295], ["O", 0.5997, 0.5874, 0.8738], ["O", 0.097, 0.3905, 0.9446], ["N", 0.4473, 0.7712, 0.4061], ["O", 0.9921, 0.9701, 0.39], ["Sm", 0.0823, 0.8699, 0.9204], ["Sm", 0.103, 0.1116, 0.6331], ["Sm", 0.9345, 0.6324, 0.3549], ["O", 0.1053, 0.7853, 0.7312], ["Si", 0.5665, 0.0655, 0.1631], ["O", 0.1263, 0.3383, 0.1651], ["N", 0.5451, 0.2105, 0.8109], ["Sm", 0.3212, 0.9941, 0.1435], ["Sm", 0.3567, 0.1182, 0.8418], ["O", 0.4153, 0.4981, 0.7198], ["Si", 0.4862, 0.8505, 0.2843], ["Sm", 0.0381, 0.5911, 0.0344], ["N", 0.8218, 0.1469, 0.923], ["O", 0.6292, 0.941, 0.5673], ["Si", 0.573, 0.224, 0.6671], ["Si", 0.1192, 0.9162, 0.4011], ["Si", 0.4005, 0.8555, 0.8209], ["O", 0.1581, 0.0053, 0.0492], ["N", 0.2822, 0.2439, 0.986], ["N", 0.4783, 0.118, 0.0578], ["Si", 0.8602, 0.9223, 0.3932], ["O", 0.1241, 0.7773, 0.384], ["O", 0.6564, 0.7512, 0.9956], ["N", 0.7849, 0.9931, 0.7477], ["Si", 0.8915, 0.519, 0.6339], ["O", 0.0999, 0.589, 0.8476], ["O", 0.7153, 0.3939, 0.4368], ["O", 0.9268, 0.1869, 0.7146], ["Sm", 0.5504, 0.7616, 0.5817], ["O", 0.6409, 0.163, 0.2298], ["Si", 0.3878, 0.4888, 0.0668], ["N", 0.8035, 0.3384, 0.1091], ["O", 0.4772, 0.6021, 0.0762], ["Si", 0.3892, 0.366, 0.3818], ["N", 0.3711, 0.3758, 0.5318], ["O", 0.3105, 0.1844, 0.2024], ["O", 0.1602, 0.942, 0.5329], ["Sm", 0.9056, 0.3208, 0.9018], ["Si", 0.3867, 0.2351, 0.0886], ["Si", 0.6959, 0.514, 0.4985], ["Si", 0.187, 0.4444, 0.2363], ["O", 0.0466, 0.1922, 0.0068], ["O", 0.8431, 0.5138, 0.9652], ["O", 0.4746, 0.2595, 0.3579], ["Sm", 0.239, 0.7048, 0.2251], ["N", 0.4632, 0.3626, 0.0876], ["Si", 0.0804, 0.6529, 0.7264], ["Sm", 0.6414, 0.0567, 0.8924], ["O", 0.6751, 0.0003, 0.0895], ["O", 0.7128, 0.7823, 0.6967], ["O", 0.253, 0.3706, 0.3375], ["O", 0.7495, 0.5371, 0.6281], ["O", 0.0086, 0.1257, 0.2109], ["O", 0.1313, 0.7454, 0.0821], ["O", 0.8934, 0.5608, 0.1779], ["O", 0.0155, 0.0181, 0.8083], ["Sm", 0.5273, 0.4084, 0.8636], ["Si", 0.4722, 0.4488, 0.6014], ["O", 0.2599, 0.1704, 0.4934], ["O", 0.0989, 0.54, 0.2893], ["O", 0.913, 0.7496, 0.9696], ["O", 0.4601, 0.1718, 0.5979], ["O", 0.7725, 0.0199, 0.3528], ["Sm", 0.2504, 0.7721, 0.5707], ["O", 0.0185, 0.2053, 0.4866], ["Si", 0.8029, 0.4813, 0.1043], ["Sm", 0.1507, 0.1837, 0.3313], ["O", 0.7295, 0.6187, 0.4116], ["O", 0.9063, 0.4082, 0.7129], ["Sm", 0.6115, 0.3512, 0.2325], ["O", 0.4575, 0.472, 0.3214], ["O", 0.937, 0.9818, 0.0625], ["O", 0.2009, 0.9846, 0.3062], ["Sm", 0.2313, 0.4442, 0.7822], ["Sm", 0.5694, 0.6262, 0.2954], ["O", 0.6124, 0.799, 0.2311], ["N", 0.4962, 0.994, 0.2742], ["Si", 0.7466, 0.9076, 0.6405], ["N", 0.3925, 0.7956, 0.6888], ["Sm", 0.5913, 0.0838, 0.4312], ["O", 0.4409, 0.7601, 0.9187], ["O", 0.841, 0.8804, 0.5295], ["O", 0.282, 0.922, 0.8709], ["O", 0.8637, 0.8127, 0.3037], ["O", 0.6844, 0.1846, 0.5857], ["Si", 0.8857, 0.0786, 0.8032], ["Si", 0.5404, 0.6789, 0.9676], ["Sm", 0.7817, 0.6772, 0.8494], ["Si", 0.0416, 0.0695, 0.0862], ["O", 0.5525, 0.5441, 0.5276], ["Si", 0.3304, 0.2399, 0.5862], ["O", 0.678, 0.5254, 0.1593], ["Sm", 0.8192, 0.147, 0.1344], ["O", 0.4912, 0.9615, 0.8218], ["O", 0.3886, 0.8202, 0.1852], ["O", 0.5737, 0.3653, 0.6509], ["Sm", 0.8601, 0.2811, 0.5553], ["Si", 0.1483, 0.2899, 0.026], ["O", 0.9411, 0.6322, 0.6962], ["N", 0.2694, 0.5233, 0.147], ["Sm", 0.7858, 0.838, 0.1186], ["N", 0.2533, 0.2409, 0.7156], ["O", 0.9348, 0.4977, 0.5014]]}, "run_times": ["r²SCAN and HSE06 on the channel's crystal in our DFT code (4 atoms): 11 s on 16 vCPUs (Intel Xeon).", "melt, quench and vibrations of the glass with PET-MAD, 6 runs (109 atoms): 1,698 to 2,359 s each on 4 vCPUs (AMD EPYC).", "r²SCAN relaxation of the glass in our DFT code, 6 runs (109 atoms): 157 to 579 s each on 16 vCPUs (AMD EPYC, Intel Xeon).", "levels of the glass in our DFT code, once with HSE06 and twice with dielectric-dependent PBE0, 6 runs (109 atoms): 177 to 545 s each on 16 vCPUs (AMD EPYC, Intel Xeon).", "melt and quench of the insulator on the channel with PET-MAD, 10 runs (290 atoms): 582 to 1,493 s each on 16 vCPUs (AMD EPYC, Intel Xeon).", "r²SCAN relaxation of the stack in our DFT code, 10 runs (380 atoms): 425 to 920 s each on 16 vCPUs (AMD EPYC, Intel Xeon)."]}